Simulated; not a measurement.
{"formula": "CrMnFeGa", "space_group": "I-4m2", "property": "plasma frequency and Fermi velocity", "method": {"name": "r²SCAN", "program": "The DFT code and BoltzTraP2 26.3.1", "known_error": "In our tests on 28 metals, its plasma frequencies missed the measured ones by 13% in the median and were mostly too high, most of all in the magnets Fe and FeSn, at 1.7 and 2.6 times the measured."}, "notes": ["BoltzTraP2 interpolated the bands from 330 irreducible k-points. The sums over the Fermi surface are at 300 K, without spin–orbit coupling. The plasma frequency is Drude's, unscreened. All electrons are taken to have one mean free path λ, which isn't calculated. Correlations that make electrons heavier are left out.", "These are the figures of the magnetic order that is given, and can change much with that order.", "The remaining notes are on the crystal's structure and ground state.", "r²SCAN puts the magnetic metals Cr, Fe and Co too low in energy beside many of their compounds, so one that has been made can seem unstable, most of all where that element is among its competing phases.", "r²SCAN can give a metal moments that are too large, or that the real one lacks, and can choose the wrong order."], "structure": {"cell": {"a": 3.771, "c": 7.476}, "sites": [["Cr", "2a", 0, 0, 0], ["Mn", "2c", 0, 0.5, 0.25], ["Fe", "2d", 0, 0.5, 0.75], ["Ga", "2b", 0, 0, 0.5]], "relaxed_in": "r²SCAN", "starting_structure": "a calculated one from the Open Quantum Materials Database"}, "values": {"plasma_frequency_eV": 3.35, "rms_fermi_velocity_1e5_m_per_s": 2.71, "resistivity_times_mean_free_path_1e-16_ohm_m2": 13.2, "lowest_plasma_frequency_eV": 3.07, "highest_plasma_frequency_eV": 3.49, "resistivity_times_mean_free_path_along_best_axis_1e-16_ohm_m2": 11.8, "resistivity_times_mean_free_path_along_worst_axis_1e-16_ohm_m2": 17.6, "spin_polarisation_of_current_percent": -35}, "ground_state": {"method": "r²SCAN", "program": "dft", "energy_above_hull_meV_per_atom": 87, "magnetic_order": "ferrimagnetic"}, "notes_on_the_results": {"notes": ["The plasma frequency is 3.49 eV in the ab plane and 3.07 along c, with a root mean square of 3.35.", "The resistivity times λ is 11.8 × 10⁻¹⁶ Ω m² in the ab plane and 17.6 along c, with a harmonic mean of 13.2.", "The mean plasma frequency is 1.92 eV for the majority spin and 2.75 eV for the minority spin, which add in squares. In these sums the two spins have 0.23 and 0.55 states per eV and atom, with root-mean-square velocities of 2.86 and 2.65 × 10⁵ m/s. With one relaxation time, the current's spin polarisation is 35%, in favour of the minority spin.", "The remaining notes are on the crystal's structure and ground state.", "The crystal's relaxation began in space group F-43m with 4 atoms in the primitive cell, and didn't keep that symmetry."]}, "run_times": {"this_property": ["r²SCAN single point with band energies, 3 runs (4 atoms, 3,888 k-points, spin-polarised): from 16 s (bands at 330 k-points) to 20 s (bands at 320 k-points) on 16 vCPUs (AMD EPYC), summing to 55 s.", "BoltzTraP2, band interpolation and Boltzmann transport, 2 runs (4 atoms, 8 bands): 8 s (163 irreducible k-points) and 9 s (330 irreducible k-points) on 4 vCPUs (AMD EPYC).", "Together these used 16 vCPU-minutes."]}}